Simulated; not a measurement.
{"formula": "C14H14F6N2O6S2", "space_group": "P-1", "property": "electric field gradients and quadrupole couplings", "method": {"name": "r²SCAN+rVV10", "program": "dft", "known_error": "In our tests on 74 crystals, 83 quadrupole couplings of various elements lay typically 10% from the measured ones, and within 25% four times in five, though small ones can be far off."}, "notes": ["The gradients are for atoms at rest. Vzz is the tensor's principal value of largest size. A coupling is the size of eQVzz/h, for the isotope's tabulated quadrupole moment Q (Stone, IAEA, INDC(NDS)-0833, 2021). A site's number counts its element's sites in the structure's order.", "Our tests had no ²H, and no ¹⁴N in a molecule. Where water or a CH₃, NH₃ or NH₄ group turns, a measured coupling is an average, and can be far smaller.", "The remaining notes are on the crystal's structure and ground state.", "In a crystal of molecules, the gap in r²SCAN+rVV10 was typically 35 to 45% narrower than by G₀W₀ in our tests."], "caution": "Some of these results are doubtful; see the notes after them.", "structure": {"cell": {"a": 6.672, "b": 7.996, "c": 8.687, "alpha": 78.92, "beta": 90.64, "gamma": 78.21}, "sites": [["C", "2i", 0.0066, 0.0651, 0.2789], ["C", "2i", 0.0665, 0.9504, 0.5693], ["C", "2i", 0.1235, 0.845, 0.8467], ["C", "2i", 0.1229, 0.3907, 0.7513], ["C", "2i", 0.2692, 0.8706, 0.5523], ["C", "2i", 0.3957, 0.7809, 0.6821], ["C", "2i", 0.3872, 0.3063, 0.3257], ["H", "2i", 0.0773, 0.8296, 0.9665], ["H", "2i", 0.1615, 0.0078, 0.2548], ["H", "2i", 0.3363, 0.8765, 0.4392], ["H", "2i", 0.2949, 0.2857, 0.2294], ["H", "2i", 0.3286, 0.2575, 0.4382], ["H", "2i", 0.4103, 0.7099, 0.924], ["H", "2i", 0.3756, 0.4469, 0.3121], ["O", "2i", 0.274, 0.1339, 0.9815], ["O", "2i", 0.4283, 0.1398, 0.7255], ["O", "2i", 0.4816, 0.3483, 0.8869], ["N", "2i", 0.3172, 0.7712, 0.8245], ["S", "2i", 0.3527, 0.2332, 0.8472], ["F", "2i", -0.016, 0.3088, 0.7042], ["F", "2i", 0.0343, 0.4876, 0.8516], ["F", "2i", 0.1707, 0.4979, 0.6253]], "relaxed_in": "r²SCAN+rVV10", "starting_structure": "a measured one from the Crystallography Open Database"}, "values": {"sites": {"C1": {"Vzz_1e21_V_per_m2": 2.83, "asymmetry": 0.21}, "C2": {"Vzz_1e21_V_per_m2": 3.55, "asymmetry": 0.34}, "C3": {"Vzz_1e21_V_per_m2": -3.41, "asymmetry": 0.83}, "C4": {"Vzz_1e21_V_per_m2": -4.08, "asymmetry": 0.01}, "C5": {"Vzz_1e21_V_per_m2": 2.89, "asymmetry": 0.3}, "C6": {"Vzz_1e21_V_per_m2": -3.39, "asymmetry": 0.92}, "C7": {"Vzz_1e21_V_per_m2": 1.33, "asymmetry": 0.25}, "H1": {"Vzz_1e21_V_per_m2": 2.82, "asymmetry": 0.07, "isotope": "2H", "quadrupole_coupling_size_MHz": 0.195, "highest_NQR_line_MHz": 0.149}, "H2": {"Vzz_1e21_V_per_m2": 2.81, "asymmetry": 0.07, "isotope": "2H", "quadrupole_coupling_size_MHz": 0.194, "highest_NQR_line_MHz": 0.149}, "H3": {"Vzz_1e21_V_per_m2": 2.72, "asymmetry": 0.09, "isotope": "2H", "quadrupole_coupling_size_MHz": 0.188, "highest_NQR_line_MHz": 0.145}, "H4": {"Vzz_1e21_V_per_m2": 2.73, "asymmetry": 0.05, "isotope": "2H", "quadrupole_coupling_size_MHz": 0.189, "highest_NQR_line_MHz": 0.144}, "H5": {"Vzz_1e21_V_per_m2": 2.77, "asymmetry": 0.04, "isotope": "2H", "quadrupole_coupling_size_MHz": 0.192, "highest_NQR_line_MHz": 0.146}, "H6": {"Vzz_1e21_V_per_m2": 2.49, "asymmetry": 0.17, "isotope": "2H", "quadrupole_coupling_size_MHz": 0.172, "highest_NQR_line_MHz": 0.136}, "H7": {"Vzz_1e21_V_per_m2": 2.71, "asymmetry": 0.04, "isotope": "2H", "quadrupole_coupling_size_MHz": 0.187, "highest_NQR_line_MHz": 0.142}, "O1": {"Vzz_1e21_V_per_m2": 11.7, "asymmetry": 0.29, "isotope": "17O", "quadrupole_coupling_size_MHz": 7.24, "highest_NQR_line_MHz": 2.14}, "O2": {"Vzz_1e21_V_per_m2": 11.7, "asymmetry": 0.28, "isotope": "17O", "quadrupole_coupling_size_MHz": 7.25, "highest_NQR_line_MHz": 2.14}, "O3": {"Vzz_1e21_V_per_m2": 12.1, "asymmetry": 0.31, "isotope": "17O", "quadrupole_coupling_size_MHz": 7.48, "highest_NQR_line_MHz": 2.2}, "N": {"Vzz_1e21_V_per_m2": 2.12, "asymmetry": 0.14, "Vzz_axis": "at 88° to the line to its nearest atom, an H", "isotope": "14N", "quadrupole_coupling_size_MHz": 1.05, "highest_NQR_line_MHz": 0.823}, "S": {"Vzz_1e21_V_per_m2": 2.76, "asymmetry": 0.53, "isotope": "33S", "quadrupole_coupling_size_MHz": 4.64, "highest_NQR_line_MHz": 2.42}, "F1": {"Vzz_1e21_V_per_m2": 27.2, "asymmetry": 0.01}, "F2": {"Vzz_1e21_V_per_m2": 27.1, "asymmetry": 0.01}, "F3": {"Vzz_1e21_V_per_m2": 27.2, "asymmetry": 0.01}}}, "ground_state": {"method": "r²SCAN+rVV10", "program": "dft", "energy_above_hull_meV_per_atom": 247, "magnetic_order": "none"}, "notes_on_the_results": {"notes": ["By Löwdin's projections, N's p orbital along the axis of Vzz holds 1.19 electrons, and the two across it 1.36 each on average. These counts move charge from anions to cations, so they compare only between sites with like neighbours, and to about 0.03 electron. In our tests an imbalance of under 0.2 electron followed the gradient poorly.", "Where the asymmetry is near 1, Vzz's sign and axis say little.", "The remaining notes are on the crystal's structure and ground state.", "Its volume ends 7% smaller than in the measured structure from which it began. The calculation leaves out thermal and zero-point expansion."]}, "run_times": {"this_property": ["r²SCAN+rVV10 single point with electric field gradients (44 atoms, 96 k-points): 19 s on 16 vCPUs (AMD EPYC).", "r²SCAN+rVV10 single point (44 atoms, 96 k-points): 27 s on 16 vCPUs (AMD EPYC).", "Together these used 12 vCPU-minutes."]}}